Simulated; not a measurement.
{"formula": "LaHfZrIr2", "space_group": "I-4m2", "property": "orbital make-up of the electronic states", "method": {"name": "r²SCAN, with Löwdin's projections of the states", "program": "our DFT code", "known_error": "In our tests on 61 crystals, our DFT code and VASP agreed within 0.05 eV on a centre and 1 point on a share nine times in ten, but another choice of orbitals often changes a share by 10 to 60% of itself, and typically moves a centre by 0.1 eV, or by 0.3 for an early metal's d and 0.7 for a metal's p."}, "notes": ["Our DFT code projects the states on free atoms' orbitals, made orthogonal by Löwdin's method, and our own script averages over energy, so counts and shares are approximate.", "A shell's centre is the mean energy of the middle 80% of its filled states, over all its element's atoms, and its marks are the means around their 10% and 90% points. Its count includes its share of the bonds, so a formally empty shell has one too.", "Energies are from the Fermi level, and states are counted down to −12 eV, or −17 for La 5d, Hf 5d and Zr 4d. A shell may have gaps between its marks, so its centre is a mean and needn't be a level. Weight in a distant band can pull a mark far out, and the centre too.", "Densities of states are of both spins, and are converged to about 5%, except beside narrow peaks and in dips. Those at the Fermi level are averaged over about 0.1 eV, so beside a steep edge they take in its tail.", "The rest of the states lies in shells that aren't named, such as most elements' outer s, or in no orbital, as between the atoms. Most metals' empty p shells aren't projected on, so their neighbours' counts and shares take in part of that weight.", "The d shell of La is wide enough to take in part of the neighbours' states, so its weight in the filled states and at the Fermi level can be too high.", "The f shell of La is empty in the free atom, so its count is mixed in from other states, and its weight in the filled states and at the Fermi level depends much on the projection.", "These states are calculated without spin–orbit coupling, which would split Hf 5d and Ir 5d."], "values": {"filled_shells": {"La 5d": {"electrons_per_atom": 2.1, "centre_eV": -2.17, "lower_mark_eV": -4.6, "upper_mark_eV": -0.2}, "La 4f": {"electrons_per_atom": 0.1, "centre_eV": -1.92, "lower_mark_eV": -3.7, "upper_mark_eV": -0.2}, "Hf 5d": {"electrons_per_atom": 2.9, "centre_eV": -2.37, "lower_mark_eV": -4.1, "upper_mark_eV": -0.3}, "Zr 4d": {"electrons_per_atom": 3.0, "centre_eV": -2.39, "lower_mark_eV": -4.2, "upper_mark_eV": -0.3}, "Ir 5d": {"electrons_per_atom": 7.9, "centre_eV": -3.06, "lower_mark_eV": -4.0, "upper_mark_eV": -1.7}}, "states_at_the_fermi_level_per_eV_per_atom": 0.75, "mean_states_per_eV_per_atom_in_ranges_from_the_fermi_level": {"−1.5 to 0 eV": 0.67, "−0.3 to 0 eV": 0.88, "0 to 0.3 eV": 0.65, "0 to 1.5 eV": 0.73}, "shares_at_the_fermi_level_percent": {"La 5d": 28, "Zr 4d": 22, "Hf 5d": 21, "Ir 5d": 12, "La 4f": 2, "the rest": 15}, "states_at_the_fermi_level_per_eV_per_atom_of_its_element": {"La 5d": 1.03, "La 4f": 0.073, "Hf 5d": 0.78, "Zr 4d": 0.84, "Ir 5d": 0.23}}, "structure": {"cell": {"a": 4.536, "c": 10.994}, "sites": [["La", "2a", 0, 0, 0], ["Hf", "2c", 0, 0.5, 0.25], ["Zr", "2d", 0, 0.5, 0.75], ["Ir", "4e", 0, 0, 0.3805]], "relaxed_in": "r²SCAN", "starting_structure": "a calculated one from the Alexandria database"}, "ground_state": {"method": "r²SCAN", "program": "our DFT code", "energy_above_hull_meV_per_atom": 1, "magnetic_order": "none"}, "notes_on_the_results": {"notes": ["Within 1.5 eV of the Fermi level the density of states, per eV and atom and averaged over about 0.1 eV, is highest (1.27) at the upper end of that range. Within 1.5 eV of the Fermi level it is lowest (0.42) at −0.65 eV."]}, "run_times": {"this_property": ["Our DFT code, r²SCAN single point with density of states (5 atoms, 9×9×9 k-mesh, 16×16×16 k-mesh for the density of states): 62 s on 4 vCPUs (AMD EPYC)."]}}